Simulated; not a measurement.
{"property": "hyperfine couplings of a paramagnetic defect, as ESR and ENDOR would see them", "host": "orthorhombic Si₂N₂O", "formula": "Si2N2O", "defect": "Al on a site of Si", "symbol": "Al_Si", "charge": 0, "spin_S": "1/2", "method": "Every coupling is calculated by DFT, and not measured, in the plane-wave PAW program VASP 6.6.1 (a patched build), with the tensors as in Szász, Hornos, Marsman and Gali (Phys. Rev. B 88, 075202). Each is under its method's name: the screened hybrid HSE06; DD-PBE0, an unscreened hybrid with a share of 1/ε∞ = 0.311 of exact exchange (with ε∞ from r²SCAN in our DFT code); the meta-GGA r²SCAN; or the GGA PBEsol. With less exact exchange a trapped carrier tends to spread further. The cell has 160 sites, on r²SCAN's lattice from our DFT code, with the Γ point alone, a cutoff of 400 eV and the PAW files Al_GW, N, O and Si_GW. The starting structure and the spin came from an earlier search over sites, shapes and spins, in r²SCAN and HSE06 in our DFT code. HSE06 relaxed it at that spin, aiming at forces under 0.05 eV/Å. Each method was then made self-consistent at that one structure and spin, from HSE06's orbitals. The contact term includes VASP's perturbative term for the core's polarisation at N and O, which VASP finds with a GGA's potential in every method. It leaves out the frozen core's polarisation at Al and Si. The calculation is scalar-relativistic, with no spin–orbit coupling, and so has no g shift and no orbital term. It has no vibrations either. Nuclear spins, moments and abundances are from EasySpin's table, after Stone (IAEA INDC(NDS)-0658 and 0650).", "lab_check": "For nuclei other than transition-metal guests' own, the method passed its check against 73 measured couplings of 45 centres: HSE06's median error in a coupling's size was 7%, with 65 within 30%. DD-PBE0's was 7%, r²SCAN's 10% and PBEsol's 19%. HSE06's median error in 16 measured quadrupole couplings' sizes was 8%, and 58 of 71 centres had the point group of their source's model. Signs weren't checked, and many of the measured values were read from abstracts or from others' tables. Another 8 measured centres have no finished calculation.", "known_error": "In tests in HSE06 on a few centres, the largest coupling of the atom with the most spin changed by up to 7% in a cell twice as large (5 centres, in SiC, AlN, Si₃N₄ and HfO₂), by up to 3% with a higher cutoff and finer grids (9 centres), and by under 1% when relaxed further (10). In the first two of those tests, weaker couplings changed by up to 11% and 6%. All of those were at the Γ point. For five more centres in smaller cells of InGaZnO₄, In₂O₃ and ZnO, three of them at a mean-value point, the higher cutoff and finer grids changed none by over 4%. In narrower gaps the spin reaches further, and the errors are larger: for Se⁺ in Si, in PBEsol, 512 sites on a mesh changed the nearest Si's coupling by about 20%, and a weaker one by over a factor of two. Each PAW file was tested on a few small radicals or free ions, against all-electron X2C in PySCF in the same functional, with the coupling's operator by our own code. Each isotope below has VASP's error in a for the worst test with s-like spin, and for the worst with pure p or d spin, whose a comes from polarisation alone, where there was such a test. Those errors are percentages of the all-electron HSE06 value, and a positive one lies on the side away from zero. With p or d spin, much of r²SCAN's and PBEsol's difference from HSE06 in a is this error in the core's treatment, so b and the atoms' spins compare the functionals more fairly. The field gradients weren't tested in that way. Quadrupole couplings of B, Zn, Ga, Ge and In may be somewhat off. Searching 61 defects again, with three times the random moves, found a lower state at 7 of their 183 stable charges (4%).", "definitions": "Couplings are for H = S·A·I, with the state's whole spin S, and include the sign of the isotope's magnetic moment. The isotropic part a is the contact term. The axial part b is half of the dipolar principal value of largest size, so an axial tensor has a + 2b along its axis and a − b across it. At g = 2, 28.0 MHz splits a line by 1 mT. Vzz is the electric field gradient's principal value of largest size, and η is |Vxx − Vyy|/|Vzz|. In the methods other than HSE06, b and Vzz are from the principal values whose axes lie nearest to HSE06's. An atom's spin is the net spin, in electrons, of all the space that is nearer to it than to any other atom, so a vacancy's is shared among its neighbours. The parts by angular momentum are those within its PAW sphere, which misses much of a diffuse orbital and can take in some of a neighbour's. Places are in Å from the defect's middle. They and the axes are in the Cartesian frame of the primitive cell below. A small v is a vacancy.", "notes": ["The quadrupole coupling of Al may be somewhat too small, through its PAW file."], "structure_in_HSE06": {"in_words": "One Al lies on a 4-fold site of Si, with 1 O at 1.69 Å and 3 N at 1.80 to 1.93 Å.", "atoms_as_element_x_y_z_spin": ["Al 0.00 0.00 0.00 0.00", "O 1.63 0.22 0.39 0.01", "N -0.43 -0.27 -1.73 0.00", "N -1.09 1.17 0.84 0.06", "N -0.51 -1.66 0.84 0.78"]}, "spin_on_all_atoms_by_element": {"HSE06": {"Al": -0.01, "N": 0.94, "O": 0.07, "Si": 0.0}, "DD-PBE0": {"Al": 0.0, "N": 0.94, "O": 0.06, "Si": 0.0}, "r²SCAN": {"Al": -0.01, "N": 0.92, "O": 0.1, "Si": -0.01}, "PBEsol": {"Al": 0.0, "N": 0.87, "O": 0.13, "Si": 0.0}}, "isotopes": {"²⁷Al": {"I": "5/2", "γ/2π_MHz/T": 11.103, "Q_barn": 0.1466, "natural_abundance_percent": 100.0, "tests_on_radicals": {"with s-like spin": {"all_electron_a_in_HSE06_MHz": 640, "VASP's_error_percent": {"HSE06": -1, "r²SCAN": -5, "PBEsol": 0}}, "with pure p spin": {"all_electron_a_in_HSE06_MHz": -118, "VASP's_error_percent": {"HSE06": 4, "r²SCAN": 11, "PBEsol": -4}}, "VASP's_error_in_b_in_HSE06_percent": 0}}, "¹⁴N": {"I": "1", "γ/2π_MHz/T": 3.078, "Q_barn": 0.02044, "natural_abundance_percent": 99.632, "tests_on_radicals": {"with s-like spin": {"all_electron_a_in_HSE06_MHz": 127, "VASP's_error_percent": {"HSE06": 2, "r²SCAN": 13, "PBEsol": 5}}, "with pure p spin": {"all_electron_a_in_HSE06_MHz": 26.2, "VASP's_error_percent": {"HSE06": 6, "r²SCAN": 67, "PBEsol": 22}}, "VASP's_error_in_b_in_HSE06_percent": 3}}, "²⁹Si": {"I": "1/2", "γ/2π_MHz/T": -8.465, "natural_abundance_percent": 4.6832, "tests_on_radicals": {"with s-like spin": {"all_electron_a_in_HSE06_MHz": -416, "VASP's_error_percent": {"HSE06": 1, "r²SCAN": -5, "PBEsol": 2}}, "with pure p spin": {"all_electron_a_in_HSE06_MHz": -145, "VASP's_error_percent": {"HSE06": 3, "r²SCAN": -15, "PBEsol": 8}}, "VASP's_error_in_b_in_HSE06_percent": -1}}, "¹⁷O": {"I": "5/2", "γ/2π_MHz/T": -5.774, "Q_barn": -0.0256, "natural_abundance_percent": 0.038, "tests_on_radicals": {"with s-like spin": {"all_electron_a_in_HSE06_MHz": -275, "VASP's_error_percent": {"HSE06": 3, "r²SCAN": 15, "PBEsol": 6}}, "with pure p spin": {"all_electron_a_in_HSE06_MHz": -58.8, "VASP's_error_percent": {"HSE06": 5, "r²SCAN": 69, "PBEsol": 19}}, "VASP's_error_in_b_in_HSE06_percent": 2}}}, "about_the_shells": "No symmetry was imposed on the runs. The approximate point group has those of the crystal's operations that keep the nearby atoms within 0.07 Å (0.2 Å in a flexible network, if its bonds match), and the main spins and their couplings within 15%, in HSE06 or on a mesh if one was run. Spins and tensors are averaged over it, since the supercell and its k-point often have less symmetry than the defect. Where they split like nuclei by more than that, the group found is too low. A shell is the nuclei of one element that lie about as far from the defect's middle and whose principal values match within about 5% of the largest, by symmetry or by chance. Its values are their mean, and its place, neighbours and axis are those of one of them. Only the defect's own atoms, those with the most spin and the most strongly coupled are given, and none that lies nearly as close to the defect's image in the next cell. The values are for one frozen structure, whose spin can be gathered on fewer atoms than ESR finds. A real centre that hops or tunnels between like distortions shows their average, and one on another of the host's sites may differ.", "approximate_point_group": "C1", "shells": [{"nucleus": "²⁷Al", "count": 1, "role": "the defect's own", "place_Å": "0.00 0.00 0.00", "from_the_nearest_atom_with_the_most_spin_Å": 1.93, "neighbours": "1 O at 1.69 Å and 3 N at 1.80 to 1.93 Å", "spin_on_each_atom": {"HSE06": -0.005, "DD-PBE0": -0.004, "r²SCAN": -0.007, "PBEsol": -0.003}, "spin_in_its_sphere_in_HSE06": {"s": -0.002, "p": -0.005}, "isotropic_a_MHz": {"HSE06": -20.5, "DD-PBE0": -21.1, "r²SCAN": -19.7, "PBEsol": -14.5}, "axial_b_MHz": {"HSE06": 0.61, "DD-PBE0": 0.63, "r²SCAN": 0.4, "PBEsol": 0.32}, "principal_values_in_HSE06_MHz": [-21.4, -20.8, -19.2], "axis_of_b_in_HSE06": "0.34 0.88 -0.34", "quadrupole_coupling_eQVzz/h_MHz": {"HSE06": 13.3, "DD-PBE0": 13.6, "r²SCAN": 12.0, "PBEsol": 11.0}, "η_in_HSE06": 0.15}, {"nucleus": "¹⁴N", "count": 1, "role": "the one with the most spin in HSE06", "place_Å": "-0.51 -1.66 0.84", "neighbours": "2 Si at 1.76 Å and 1 Al at 1.93 Å", "spin_on_each_atom": {"HSE06": 0.781, "DD-PBE0": 0.822, "r²SCAN": 0.663, "PBEsol": 0.465}, "spin_in_its_sphere_in_HSE06": {"s": 0.019, "p": 0.5}, "isotropic_a_MHz": {"HSE06": 24.7, "DD-PBE0": 26.6, "r²SCAN": 40.0, "PBEsol": 10.7}, "core's_part_of_a_in_HSE06_MHz": -36.3, "axial_b_MHz": {"HSE06": 36.8, "DD-PBE0": 38.5, "r²SCAN": 32.0, "PBEsol": 21.5}, "principal_values_in_HSE06_MHz": [98.3, -12.2, -12.1], "axis_of_b_in_HSE06": "0.85 -0.47 -0.23", "quadrupole_coupling_eQVzz/h_MHz": {"HSE06": 4.65, "DD-PBE0": 4.97, "r²SCAN": 3.73, "PBEsol": 1.96}, "η_in_HSE06": 0.4}, {"nucleus": "²⁹Si", "count": 2, "place_Å": "-0.08 -1.78 2.54", "from_the_nearest_atom_with_the_most_spin_Å": 1.76, "neighbours": "1 O at 1.61 Å and 3 N at 1.71 to 1.76 Å", "spin_on_each_atom": {"HSE06": -0.003, "DD-PBE0": -0.003, "r²SCAN": -0.006, "PBEsol": -0.001}, "spin_in_its_sphere_in_HSE06": {"s": -0.003, "p": -0.008, "d": 0.003}, "isotropic_a_MHz": {"HSE06": 25.9, "DD-PBE0": 27.3, "r²SCAN": 24.3, "PBEsol": 16.9}, "axial_b_MHz": {"HSE06": 0.19, "DD-PBE0": 0.22, "r²SCAN": 0.15, "PBEsol": 0.13}, "principal_values_in_HSE06_MHz": [26.3, 25.9, 25.6], "axis_of_b_in_HSE06": "-0.69 0.17 0.71"}, {"nucleus": "¹⁷O", "count": 1, "place_Å": "-2.94 -2.54 0.30", "from_the_nearest_atom_with_the_most_spin_Å": 2.64, "neighbours": "2 Si at 1.61 to 1.64 Å", "spin_on_each_atom": {"HSE06": 0.025, "DD-PBE0": 0.023, "r²SCAN": 0.027, "PBEsol": 0.027}, "spin_in_its_sphere_in_HSE06": {"s": 0.002, "p": 0.022}, "isotropic_a_MHz": {"HSE06": -11.9, "DD-PBE0": -13.0, "r²SCAN": -11.0, "PBEsol": -6.08}, "core's_part_of_a_in_HSE06_MHz": 3.54, "axial_b_MHz": {"HSE06": -4.72, "DD-PBE0": -4.44, "r²SCAN": -5.22, "PBEsol": -4.78}, "principal_values_in_HSE06_MHz": [-21.3, -7.14, -7.12], "axis_of_b_in_HSE06": "0.53 0.73 0.42", "quadrupole_coupling_eQVzz/h_MHz": {"HSE06": -5.18, "DD-PBE0": -5.26, "r²SCAN": -4.81, "PBEsol": -4.64}, "η_in_HSE06": 0.23}, {"nucleus": "¹⁷O", "count": 1, "place_Å": "1.49 -2.11 2.63", "from_the_nearest_atom_with_the_most_spin_Å": 2.72, "neighbours": "2 Si at 1.61 to 1.64 Å", "spin_on_each_atom": {"HSE06": 0.027, "DD-PBE0": 0.025, "r²SCAN": 0.03, "PBEsol": 0.028}, "spin_in_its_sphere_in_HSE06": {"s": 0.001, "p": 0.024}, "isotropic_a_MHz": {"HSE06": -3.73, "DD-PBE0": -4.42, "r²SCAN": -4.46, "PBEsol": -1.84}, "core's_part_of_a_in_HSE06_MHz": 4.07, "axial_b_MHz": {"HSE06": -5.18, "DD-PBE0": -4.88, "r²SCAN": -5.63, "PBEsol": -4.86}, "principal_values_in_HSE06_MHz": [-14.1, 1.5, 1.39], "axis_of_b_in_HSE06": "0.39 -0.10 0.92", "quadrupole_coupling_eQVzz/h_MHz": {"HSE06": -5.38, "DD-PBE0": -5.44, "r²SCAN": -5.07, "PBEsol": -5.0}, "η_in_HSE06": 0.2}, {"nucleus": "¹⁴N", "count": 1, "place_Å": "-1.09 1.17 0.84", "from_the_nearest_atom_with_the_most_spin_Å": 2.89, "neighbours": "2 Si at 1.68 to 1.70 Å and 1 Al at 1.81 Å", "spin_on_each_atom": {"HSE06": 0.055, "DD-PBE0": 0.042, "r²SCAN": 0.084, "PBEsol": 0.097}, "spin_in_its_sphere_in_HSE06": {"s": 0.003, "p": 0.039}, "isotropic_a_MHz": {"HSE06": 5.91, "DD-PBE0": 5.62, "r²SCAN": 8.28, "PBEsol": 5.62}, "core's_part_of_a_in_HSE06_MHz": -2.82, "axial_b_MHz": {"HSE06": 2.96, "DD-PBE0": 2.35, "r²SCAN": 4.31, "PBEsol": 4.64}, "principal_values_in_HSE06_MHz": [11.8, 3.03, 2.86], "axis_of_b_in_HSE06": "0.48 0.84 0.26", "quadrupole_coupling_eQVzz/h_MHz": {"HSE06": -1.37, "DD-PBE0": -1.45, "r²SCAN": -1.08, "PBEsol": -0.93}, "η_in_HSE06": 0.81}, {"nucleus": "¹⁴N", "count": 1, "place_Å": "-0.98 -4.39 0.80", "from_the_nearest_atom_with_the_most_spin_Å": 2.77, "neighbours": "3 Si at 1.71 to 1.73 Å", "spin_on_each_atom": {"HSE06": 0.037, "DD-PBE0": 0.031, "r²SCAN": 0.048, "PBEsol": 0.048}, "spin_in_its_sphere_in_HSE06": {"s": 0.001, "p": 0.028}, "isotropic_a_MHz": {"HSE06": 1.11, "DD-PBE0": 1.16, "r²SCAN": 2.03, "PBEsol": 0.46}, "core's_part_of_a_in_HSE06_MHz": -2.11, "axial_b_MHz": {"HSE06": 2.21, "DD-PBE0": 1.89, "r²SCAN": 2.73, "PBEsol": 2.5}, "principal_values_in_HSE06_MHz": [5.53, -1.19, -1.0], "axis_of_b_in_HSE06": "0.76 0.62 0.20", "quadrupole_coupling_eQVzz/h_MHz": {"HSE06": -1.89, "DD-PBE0": -1.96, "r²SCAN": -1.71, "PBEsol": -1.72}, "η_in_HSE06": 0.08}, {"nucleus": "¹⁷O", "count": 1, "place_Å": "1.63 0.22 0.39", "from_the_nearest_atom_with_the_most_spin_Å": 2.88, "neighbours": "1 Si at 1.59 Å and 1 Al at 1.69 Å", "spin_on_each_atom": {"HSE06": 0.014, "DD-PBE0": 0.011, "r²SCAN": 0.023, "PBEsol": 0.031}, "spin_in_its_sphere_in_HSE06": {"p": 0.013}, "isotropic_a_MHz": {"HSE06": 0.23, "DD-PBE0": 0.06, "r²SCAN": -1.04, "PBEsol": 0.1}, "core's_part_of_a_in_HSE06_MHz": 2.23, "axial_b_MHz": {"HSE06": -2.83, "DD-PBE0": -2.4, "r²SCAN": -4.25, "PBEsol": -5.12}, "principal_values_in_HSE06_MHz": [-5.43, 3.13, 2.98], "axis_of_b_in_HSE06": "0.27 0.96 0.04", "quadrupole_coupling_eQVzz/h_MHz": {"HSE06": -3.33, "DD-PBE0": -3.38, "r²SCAN": -2.99, "PBEsol": -2.97}, "η_in_HSE06": 0.04}], "agreement_between_methods": {"about": "Each is against HSE06. The overlap is 1 − Σ|s − s′|/Σ(|s| + |s′|) over all atoms, and is 1 where their spins are the same. The counts and the mean are over the shells above that have a principal value of 5 MHz or more in HSE06, and the mean is of the changes' sizes, in the principal value whose axis lies nearest to that of HSE06's largest.", "DD-PBE0": {"overlap_of_the_atoms'_spins": 0.96, "shells_with_the_same_sign_of_a": "8 of 8", "same_strongest_shell": true, "mean_change_in_the_largest_principal_value_percent": 7}, "r²SCAN": {"overlap_of_the_atoms'_spins": 0.87, "shells_with_the_same_sign_of_a": "7 of 8", "same_strongest_shell": true, "mean_change_in_the_largest_principal_value_percent": 23}, "PBEsol": {"overlap_of_the_atoms'_spins": 0.69, "shells_with_the_same_sign_of_a": "8 of 8", "same_strongest_shell": true, "mean_change_in_the_largest_principal_value_percent": 34}}, "host_crystal": {"space_group": "Cmc2_1", "primitive_cell_Å": ["0.0000 0.0000 4.8559", "4.4423 2.7505 0.0000", "-4.4423 2.7505 0.0000"], "supercell_matrix": [[-2, 2, 1], [-2, -2, -1], [0, -2, 1]], "nearest_image_Å": 13.5}, "run_times": ["a rough start in PBEsol or PBEsol+U, an HSE06 relaxation, and the couplings in HSE06 and then in the three other methods, in VASP (160 atoms): 4,562 s on 16 vCPUs (AMD EPYC)."]}